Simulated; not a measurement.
{"formula": "Na2BeSnCl6", "space_group": "R3", "property": "Bader charges", "method": {"name": "r²SCAN+rVV10, with Bader's analysis of the density", "program": "our DFT code", "known_error": "In our tests on over 100 crystals, our DFT code's and VASP's mean charges of an element differed by 0.01 e in the median, and by about 0.3 e at most, in perchlorates, where our DFT code's match a calculation with all the electrons."}, "notes": ["Sites are numbered by element in the order of the structure's list, and are given only where an element's atoms differ by 0.05 e or more.", "A Bader charge is not an oxidation state: in a salt it's usually smaller, and in an alloy it also counts how the atoms share the space.", "Our own script averages the atoms' charges, and gives any maximum of the density on a bond between two like atoms of a non-metal or metalloid to those atoms.", "The values leave out spin–orbit coupling.", "The remaining notes are on the crystal's structure and ground state.", "The gap of a halide in r²SCAN+rVV10 is typically 25 to 35% too narrow, by our tests."], "structure": {"cell": {"a": 6.632, "c": 19.976}, "sites": [["Na", "3a", 0, 0, 0], ["Na", "3a", 0, 0, 0.4955], ["Be", "3a", 0, 0, 0.2539], ["Sn", "3a", 0, 0, 0.8095], ["Cl", "9b", 0.0085, 0.6757, 0.4114], ["Cl", "9b", 0.0353, 0.3075, 0.254]], "relaxed_in": "r²SCAN+rVV10", "starting_structure": "a calculated one from the Alexandria database"}, "values": {"mean_charges_e": {"Na": 0.89, "Be": 1.72, "Sn": 1.26, "Cl": -0.79}, "charges_of_unlike_sites_e": {"Cl1": -0.72, "Cl2": -0.87}, "mean_basin_volumes_Å3": {"Na": 9.6, "Be": 2.1, "Sn": 24.7, "Cl": 34.5}}, "ground_state": {"method": "r²SCAN+rVV10", "program": "our DFT code", "energy_above_hull_meV_per_atom": 71, "magnetic_order": "none"}, "run_times": {"this_property": ["Our DFT code, r²SCAN+rVV10 single point with Bader charges (10 atoms, 196 k-points): 20 s on 4 vCPUs (AMD EPYC)."]}}